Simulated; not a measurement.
{"formula": "PbGa2Br8", "space_group": "C2/m", "property": "effective masses", "method": {"name": "r²SCAN+rVV10 without spin–orbit coupling or phonons, as the bare bands' conductivity masses, averaged over each edge's carriers at 300 K", "program": "The DFT code and BoltzTraP2 26.3.1"}, "notes": ["A carrier's mass is the harmonic mean over directions.", "The distance to the next band is the least at one k-point, among the states within 0.1 eV of the edge.", "Spin–orbit coupling on its heavy atoms can change the masses markedly.", "Coordinates of k are in the reciprocal axes of the conventional cell.", "The remaining notes are on the crystal's structure and ground state.", "Without spin–orbit coupling, the gap in r²SCAN+rVV10 of a halide of Tl or Pb is typically about 10% too narrow.", "With spin–orbit coupling a gap in r²SCAN+rVV10 is usually too narrow, so it needn't be nearer the real one than the gap without."], "caution": "Some of these results are doubtful; see the notes after them.", "structure": {"cell": {"a": 14.119, "b": 8.023, "c": 6.66, "beta": 96.64}, "sites": [["Pb", "2a", 0, 0, 0], ["Ga", "4i", 0.1855, 0, 0.6333], ["Br", "4i", 0.185, 0, 0.2792], ["Br", "4i", 0.3414, 0, 0.7748], ["Br", "8j", 0.0984, 0.2331, 0.7301]], "relaxed_in": "r²SCAN+rVV10", "starting_structure": "a calculated one, made by putting other elements into a structure from the Materials Project or the Crystallography Open Database and relaxing it with the learned potential PET-OMat"}, "values": {"electron_mass_mₑ": 0.81, "electron_masses_by_direction_mₑ": {"at 3° from the normal to the bc plane": 0.51, "along b": 0.79, "at 3° from c": 2.3}, "electron_density_of_states_mass_mₑ": 1.5, "effective_density_of_conduction_states_at_300_K_per_cm3": 4.7e+19, "conduction_bottom_at": "near k = (0, 0, 0.22)", "distance_to_the_next_conduction_band_eV": 0.34, "hole_mass_mₑ": 3.5, "hole_masses_by_direction_mₑ": {"at 12° from the normal to the bc plane": 2.0, "along b": 5.0, "at 12° from c": 7.1}, "hole_density_of_states_mass_mₑ": 7.7, "effective_density_of_valence_states_at_300_K_per_cm3": 5.4e+20, "valence_top_at": "near k = (0.73, 0.07, −0.18)", "distance_to_the_next_valence_band_eV": 0.07}, "ground_state": {"method": "r²SCAN+rVV10", "program": "dft", "energy_above_hull_meV_per_atom": 21, "magnetic_order": "none"}, "notes_on_the_results": {"notes": ["The remaining notes are on the crystal's structure and ground state.", "The crystal lies 21 meV per atom above another structure of this formula, one from Alexandria in space group C2/c."], "on_the_method": {"known_error": "We have no test on bands as narrow as its holes', whose masses depend strongly on the functional, and whose real carriers often hop as small polarons."}}, "run_times": {"this_property": ["r²SCAN+rVV10 single point with band energies, 5 runs (11 atoms, 30 k-points): from 11 s (bands at 255 k-points) to 24 s (bands at 320 k-points) on 16 vCPUs (Intel Xeon), summing to 89 s.", "r²SCAN+rVV10 single point with band energies (11 atoms, 30 k-points, bands at 2 k-points): 10 s on 4 vCPUs (Intel Xeon).", "BoltzTraP2, band interpolation and Boltzmann transport (11 atoms, 8 bands, 550 irreducible k-points): 6 s on 4 vCPUs (Intel Xeon).", "Together these used 25 vCPU-minutes."]}}